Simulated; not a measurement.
{"formula": "La2Ir2Al", "space_group": "Cmce", "property": "relaxed structure and formation energy", "method": {"name": "r²SCAN", "program": "our DFT code", "known_error": "On alloys and other crystals with few anions or none in our tests, it missed measured formation enthalpies by 0.05 eV per atom and volumes by 1.5% on average. Its competing phases and elements may have used any of our builds. Put on one zero, their energies agreed within 0.13 meV per atom in nine of ten, but about one magnetic run in fifty ended in another state."}, "notes": ["A learned potential took the relaxation's first steps, and DFT finished it. No distortion of lower symmetry was looked for, except any that an order of spins or orbitals brings, so the crystal may be unstable against one.", "The values with spin–orbit coupling rest on a further run, with no atom moved. All the others leave it out. In our tests on six compounds, our DFT code and VASP differed by 0.01 eV per atom on average in the coupling's effect on the formation energy.", "The hull is built from a list of measured and predicted phases of these elements, in the same method. Most of those were relaxed by a learned potential and then loosely by DFT, which in a few left the potential's cell as it was.", "In our tests the cohesive energies of 22 transition metals missed by 0.4 eV per atom on average, and a compound carries its elements' errors in proportion.", "The states at the Fermi level are averaged over about 0.1 eV.", "The formation energy is relative to double hcp La, fcc Ir and fcc Al."], "values": {"formation_energy_eV_per_atom": -0.847, "energy_above_hull_meV_per_atom": 30, "cohesive_energy_eV_per_atom": 5.99, "band_gap_eV": 0.0, "states_at_fermi_level_per_eV_per_atom": 0.79, "unenhanced_sommerfeld_coefficient_mJ_per_K2_per_mol_of_atoms": 1.87, "density_g_per_cm3": 10.25, "volume_Å3_per_atom": 22.33, "magnetic_order": "none", "formation_energy_with_spin_orbit_eV_per_atom": -0.834, "band_gap_with_spin_orbit_eV": 0.0, "states_at_fermi_level_with_spin_orbit_per_eV_per_atom": 0.8, "dimensions_of_bonding": 3, "is_polar": false, "nearest_neighbours_Å": {"Ir–Al": 2.55, "La–Ir": 3.02}, "neighbours": {"La": "6 Ir (2 at 3.02, 2 at 3.13 and 2 at 3.20 Å), 4 Al (1 at 3.43 and 3 at 3.48 Å) and 5 La (1 at 3.57, 2 at 3.72 and 2 at 3.79 Å)", "Ir": "2 Al at 2.55 Å (138° apart), 2 Ir at 2.99 Å and 6 La (2 at 3.02, 2 at 3.13 and 2 at 3.20 Å)", "Al": "4 Ir at 2.55 Å and 8 La (2 at 3.43 and 6 at 3.48 Å) [icosahedron]"}, "lowest_mixture_of_other_formulas": [{"formula": "LaIr2Al2", "space_group": "P4/nmm", "share_of_atoms": 0.5, "formation_energy_eV_per_atom": -0.966, "structure_is_from": "OQMD"}, {"formula": "La5Ir3", "space_group": "P4/ncc", "share_of_atoms": 0.267, "formation_energy_eV_per_atom": -0.729, "structure_is_from": "the Materials Project"}, {"formula": "La4Ir3", "space_group": "I-43d", "share_of_atoms": 0.233, "formation_energy_eV_per_atom": -0.76, "structure_is_by_analogy": true}], "energy_above_that_mixture_meV_per_atom": 7}, "structure": {"cell": {"a": 5.978, "b": 10.123, "c": 7.381}, "sites": [["La", "8f", 0, 0.1632, 0.4078], ["Ir", "8e", 0.25, 0.4088, 0.25], ["Al", "4a", 0, 0, 0]], "relaxed_in": "r²SCAN", "before_relaxation": {"source": "a calculated one, made by putting other elements into a structure from the Materials Project or the Crystallography Open Database and relaxing it with the learned potential PET-OMat", "space_group": "Cmce", "cell": {"a": 6.002, "b": 10.182, "c": 7.396}, "sites": [["La", "8f", 0, 0.162, 0.4102], ["Ir", "8e", 0.25, 0.4093, 0.25], ["Al", "4a", 0, 0, 0]]}}, "notes_on_the_results": {"notes": ["The crystal lies 30 meV per atom above another structure of this formula, one from Alexandria in space group C2/c. That structure has a formation energy of −0.878 eV per atom and 22.4 Å³ per atom, and is listed with 10 atoms in its primitive cell. On its own mesh of k-points, that structure's gap is zero in r²SCAN.", "No lower state came from starting with parallel or opposed spins."]}, "run_times": {"relaxation_and_ground_state": ["The learned potential PET-MAD, first guess at the structure, which DFT may not use (10 atoms): 14 s on 4 vCPUs (AMD EPYC).", "Our DFT code, r²SCAN single point, 7 runs: from 12 s (10 atoms, 144 k-points, light settings) to 87 s (20 atoms, 72 k-points, spin-polarised, light settings) on 4 vCPUs (Intel Xeon), summing to 5.3 min.", "Our DFT code, r²SCAN single point, 2 runs (10 atoms): 3 s (480 k-points) and 3 s (144 k-points, spin-polarised, light settings) on one H100 GPU.", "Our DFT code, r²SCAN single point, 2 runs (spin-polarised, light settings): 10 s (10 atoms, 144 k-points) and 13 s (20 atoms, 72 k-points) on 16 vCPUs (AMD EPYC).", "Our DFT code, r²SCAN relaxation (10 atoms, 180 k-points, 6 steps): 55 s on 4 vCPUs (Intel Xeon Platinum 8259CL).", "Our DFT code, r²SCAN single point with band energies (10 atoms, 192 k-points, bands at 214 k-points): 40 s on 4 vCPUs (Intel Xeon 6975P-C).", "Our DFT code, r²SCAN single point with density of states (10 atoms, 90 k-points, 720-point k-mesh for the density of states): 89 s on 4 vCPUs (AMD EPYC 7R43).", "Our DFT code, r²SCAN+SOC single point with density of states (10 atoms, 90 k-points, 720-point k-mesh for the density of states): 5 s on one H100 GPU.", "Together these used 41 vCPU-minutes and 10 s of an H100."]}}